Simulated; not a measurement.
{"material": "A free film of non-polar orthorhombic (Pbcn) HfO2 with (010) faces, 6 layers of cations thick, at its crystal's own lattice, with 1 × (H2O taken up) on each face of the cell", "series": ["A free film of HfO2 with faces that come from the fluorite cube's {100}, 6 layers of cations thick, at its crystal's own lattice, with 1 × (H2O taken up) on each face of the cell. What changes is the phase and its face.", "A free film of non-polar orthorhombic (Pbcn) HfO2 with (010) faces, 6 layers of cations thick, at its crystal's own lattice, with both faces ended alike. What changes is the ending.", "A free film of a compound in the phase non-polar orthorhombic (Pbcn) with (010) faces, 6 layers of cations thick, at its crystal's own lattice, with 1 × (H2O taken up) on each face of the cell. What changes is the compound.", "A free film of non-polar orthorhombic (Pbcn) HfO2 with (010) faces, 6 layers of cations thick, at its crystal's own lattice, with n × (H2O taken up) on each face of the cell. What changes is the number n."], "method": "Plane-wave PAW DFT in VASP 6.6.1, with static nuclei and a 600 eV cutoff, on a neutral periodic film of Hf12O26H4 with 14 Å of vacuum and a dipole correction. It was cut from the crystal's r²SCAN+rVV10 structure (indexed on a cell of 4.899, 5.708 and 5.204 Å at 90.0°, 90.0° and 90.0°), with a face of 4.899 × 5.204 Å at 90.0°. Energies are on a 2×2 k-mesh that is shifted off Γ. Levels are on a 2×2 one with Γ, which can miss a band's edge, and so are HSE06's energies, as differences from r²SCAN+rVV10's. One-shot HSE06 is HSE06's energy and levels on r²SCAN+rVV10's orbitals, without self-consistency. There is no vibrational energy, substrate or electrode. The learned potential PET-MAD, with an electrostatic term of ours, relaxed 620 arrangements of a face on 2 cuts of the crystal, with the inside held, and then 59 whole films. It also relaxed 17 starts made from the forms that like films take at another thickness or strain, in a smaller cell or in a like compound. This film comes from such a start. With steps from PET-MAD, r²SCAN+rVV10 relaxed 8 structures, and this is the lowest that keeps the phase. The others ended +0.04, +0.20, +0.23, +0.23, +0.26, -0.75 and -0.84 eV from it. No larger cell was searched, and no other phase unless this film or a like one fell into it. Every atom was free, with no symmetry. The other functionals' values are single points on that structure and on its crystal's. By our own marks, a film keeps its phase if at most a twentieth of its middle layers' bonds break, as few are new, and as vectors they lie within 0.35 Å of the crystal's on average. A bond that moves by over 1.2 Å counts as broken.", "known_errors": ["r²SCAN+rVV10's adsorption energies of water, with no vibrations, against 10 heats measured on oxides' powders: 39% off on average (our mark is 25%), and 10 are too large in size; the changes between them are 59% off (mark 50%), and 26 of 33 go the right way. This missed our marks.", "r²SCAN+rVV10's adsorption energies of water and ammonia, with no vibrations, against 6 from thermal desorption off single faces of TiO2 and MgO: 24% off on average (our mark is 25%), and 5 are too large in size; the changes between them are 40% off (mark 50%), and 6 of 6 go the right way. This met our marks.", "r²SCAN+rVV10's surface energies with water, against 7 measured on powders: 62% off on average (our mark is 25%), and 0 are too large in size; the changes between them are 92% off (mark 50%), and 13 of 17 go the right way. This missed our marks.", "The crystals' ionisation energies in HSE06, one-shot or self-consistent, against 9 from photoemission on oxides and GaN: 7% off on average (our mark is 10%), and 3 are too large in size; the changes between them are 71% off (mark 50%), and 24 of 27 go the right way. This missed our marks.", "A search with twice the effort, from another seed, found a lower form, by over 0.02 J/m², in 3 of 34 films with an ending or moved ions that keep their phase. The largest gain was 0.09 J/m², or 8% of their mean surface energy.", "The records give the forms so found, but a film with no such start may have missed as much.", "With hydrogen on the faces, the levels depend on which of several nearly tied arrangements is lowest. In 33 of our first 94 watered films with several forms, those within 0.1 eV of each other differed by over 0.5 eV in the vacuum's step, and by up to 1.9 eV, or 30% of an ionisation energy.", "In PBEsol, Quantum ESPRESSO's energies for each area differ from VASP's by 1.1% on average, in 82 of our bare films.", "On average over the 348 of our bare HfO2 films that had both, one-shot HSE06 differs from self-consistent HSE06 by 0.3% in the energy for each area, +0.05 eV (+0.6%) in the ionisation energy and +0.13 eV (+2.5%) in the gap.", "Another code, our DFT code, with its own PAW files, puts the polar, antipolar and tetragonal crystals' r²SCAN+rVV10 energies over the monoclinic's within 2.1 meV per cation of VASP's, and within 3.5%."], "doubts": ["Some of these results are doubtful; see the notes after them."], "thickness_at_the_crystal's_density_nm": 1.71, "r²SCAN+rVV10_phase": "Of the 36 bonds that its middle has as cut, it has broken 0, and it has made 1 new. As vectors they lie 0.17 Å from the crystal's. The coordination there is 5.9. So it keeps its phase. It is only metastable, as another film that was found lies 0.84 eV a cell (70 meV per cation) lower in r²SCAN+rVV10, at the same lattice. Of the 36 bonds that that one's middle has as cut, it has broken 0, and it has made 6 new. As vectors they lie 0.39 Å from the crystal's. The coordination there is 6.7. So it has left its phase, as it was cut. Of the compound's crystals that we calculated, each turned and strained to fit, the nearest to its middle is monoclinic (P2₁/c), with the atoms a root-mean-square 0.20 Å off, and the next is non-polar orthorhombic (Pbcn), at 0.32 Å. That is no close fit.", "energies": {"about": "The film's energy over that of its crystal and the gases, for the area of its two faces, so it's their mean. The cell takes up 2 H2O, as free molecules at 0 K.", "surface_energy_J_per_m2": {"r²SCAN+rVV10": 0.706, "r²SCAN": 0.632, "PBEsol": 0.472, "LDA": 0.333, "one-shot HSE06": 0.679, "HSE06": 0.674, "spread_as_percent_of_the_main_value": 53}, "the_compound's_usual_phase": "monoclinic (P2₁/c)", "the_film's_energy_over_that_phase's_crystal_and_the_gases_meV_per_cation": {"r²SCAN+rVV10": 307.7, "r²SCAN": 260.3, "PBEsol": 258.4, "LDA": 273.2, "one-shot HSE06": 245.5, "HSE06": 244.4}, "its_own_crystal's_part_of_that_meV_per_cation": {"r²SCAN+rVV10": 120.4, "r²SCAN": 92.7, "PBEsol": 133.1, "LDA": 184.9, "one-shot HSE06": 65.4, "HSE06": 65.5}, "coverage": "3.92 × (H2O taken up) per nm²", "energy_of_the_change_from_the_bare_film_eV": {"for": "each (H2O taken up)", "r²SCAN+rVV10": -1.65, "r²SCAN": -1.432, "PBEsol": -1.508, "LDA": -2.054, "one-shot HSE06": -1.172, "HSE06": -1.174, "methods_agree_on_the_sign": "yes"}}, "r²SCAN+rVV10_stress": {"about": "The film's stress beyond its crystal's, as the mean of its two faces. It's positive where a face would shrink, and x is along the cell's first axis.", "surface_stress_N_per_m": {"xx": -2.19, "yy": 3.77, "xy": 2.49}}, "levels_eV": {"the_top's_vacuum_over_the_bottom's": {"r²SCAN+rVV10": 0.15, "r²SCAN": 0.15, "PBEsol": 0.18, "LDA": 0.2, "HSE06": 0.15}, "about_the_edges": "Against the vacuum beside each face. The film's own edges are its last filled and first empty levels, wherever in the film they lie. The crystal's edges are those of the bulk, placed by the mean potential at the middle layers' cations, so they leave out surface states and confinement.", "the_film's_own_edges": {"r²SCAN+rVV10": {"top": {"ionisation_energy": 7.12, "electron_affinity": 2.34}, "bottom": {"ionisation_energy": 6.98, "electron_affinity": 2.2}, "gap": 4.78}, "one-shot HSE06": {"top": {"ionisation_energy": 7.89, "electron_affinity": 1.85}, "bottom": {"ionisation_energy": 7.75, "electron_affinity": 1.72}, "gap": 6.04}, "HSE06": {"top": {"ionisation_energy": 7.85, "electron_affinity": 1.95}, "bottom": {"ionisation_energy": 7.7, "electron_affinity": 1.79}, "gap": 5.91}}, "the_crystal's_edges": {"r²SCAN+rVV10": {"top": {"ionisation_energy": 7.42, "electron_affinity": 2.04}, "bottom": {"ionisation_energy": 7.28, "electron_affinity": 1.9}, "gap": 5.38}, "one-shot HSE06": {"top": {"ionisation_energy": 8.16, "electron_affinity": 1.56}, "bottom": {"ionisation_energy": 8.02, "electron_affinity": 1.42}, "gap": 6.6}, "HSE06": {"top": {"ionisation_energy": 8.15, "electron_affinity": 1.66}, "bottom": {"ionisation_energy": 8.0, "electron_affinity": 1.51}, "gap": 6.49}}, "change_in_the_crystal's_ionisation_energy_from_the_bare_film_as_the_faces'_mean": {"r²SCAN+rVV10": -0.48, "one-shot HSE06": -0.49, "HSE06": -0.47, "methods_agree_on_the_sign": "yes"}}, "r²SCAN+rVV10_structure": {"about": "Coordinations are Hoppe's effective ones, with their weighted bond lengths. An anion's charge is Bader's, with its hydrogens'. A face's anions are those down to 1.2 Å under its outer layer of cations. As cut, each layer has cations at more than one height, and the spacings are between the layers' mean heights, not between single planes.", "space_group_within_0.05_A": "P1", "its_cut_leaves_two_like_faces": true, "the_crystal": {"coordination": 5.9, "bond_A": 2.081, "bader_charge_e": 2.67, "anions": ["8 O on 3 cations at 2.09 Å, -1.33 e"]}, "layers_of_cations_from_the_top": {"coordination": [5.2, 5.8, 5.9, 6.0, 6.2, 6.0], "bond_A": [2.059, 2.082, 2.083, 2.095, 2.106, 2.102], "bader_charge_e": [2.62, 2.66, 2.67, 2.66, 2.65, 2.64]}, "spacings_between_them_A": [2.814, 2.822, 2.776, 2.711, 2.617], "their_changes_from_the_crystal's_percent": [-1.4, -1.1, -2.8, -5.0, -8.3], "each_face's_anions_and_any_foreign_ones_inside": {"top": ["2 O on 2 cations at 2.03 Å, -1.31 e", "2 O on 3 cations at 2.09 Å, -1.32 e", "1 OH2 on 1 cation at 2.25 Å, +0.01 e"], "bottom": ["1 O on 2 cations at 1.99 Å, -1.25 e", "1 O on 3 cations at 2.12 Å, -1.35 e", "2 OH on 2 cations at 2.15 Å, -0.67 e"]}, "cell_A": [[4.899, 0.0, 0.0], [0.0, 5.204, 0.0], [0.0, 0.0, 31.6]], "fractional_positions": {"O": "0.7820 0.4163 0.7779; 0.2843 0.4849 0.7420; 0.7770 0.9103 0.7411; 0.2784 0.0307 0.6892; 0.7488 0.3981 0.6856; 0.7343 0.8923 0.6519; 0.2819 0.5339 0.6515; 0.7711 0.3890 0.5977; 0.2305 0.0329 0.5975; 0.7682 0.8938 0.5646; 0.2219 0.5343 0.5614; 0.7367 0.4135 0.5083; 0.2762 0.0474 0.5068; 0.7516 0.9276 0.4802; 0.2920 0.5568 0.4716; 0.2141 0.0933 0.4199; 0.7603 0.4720 0.4192; 0.7302 0.9902 0.3984; 0.2085 0.6081 0.3837; 0.3037 0.1400 0.3359; 0.7760 0.5481 0.3300; 0.7885 0.0547 0.3179; 0.3255 0.6483 0.2937; 0.1905 0.1287 0.2514; 0.8051 0.5035 0.2471; 0.6847 0.0089 0.2392", "H": "0.8313 0.5989 0.7772; 0.5811 0.4134 0.7739; 0.0514 0.2509 0.2413; 0.5520 0.9228 0.2221", "Hf": "0.9984 0.2206 0.7239; 0.5110 0.7145 0.7041; 0.5025 0.2084 0.6363; 0.0023 0.7078 0.6136; 0.9934 0.2090 0.5462; 0.4968 0.7236 0.5251; 0.5277 0.2303 0.4563; 0.0153 0.7627 0.4394; 0.9767 0.2753 0.3698; 0.4952 0.8098 0.3543; 0.5355 0.3002 0.2816; 0.9639 0.7975 0.2768"}}, "notes_on_the_results": {"doubts": ["Any faces with which it leaves its phase are passed over, so its faces needn't be those that it has at other thicknesses.", "No barrier towards the lower film was calculated, so this one may only rest on a shoulder on the way there."]}, "run_times": ["a crystal's r²SCAN+rVV10 relaxation in VASP, with steps from PET-MAD, 3 runs (12 to 24 atoms): 415 to 482 s each on 16 vCPUs (AMD EPYC).", "a search of the faces with the learned potential PET-MAD, 6 runs (36 to 42 atoms): 144 to 445 s each on 16 vCPUs (AMD EPYC, Intel Xeon).", "a film's r²SCAN+rVV10 relaxation in VASP, with steps from PET-MAD, 9 runs (36 to 42 atoms): 417 to 1,341 s each on 16 vCPUs (AMD EPYC, Intel Xeon).", "relaxations with the learned potential PET-MAD, 6 runs (36 to 42 atoms): 29 to 61 s each on 8 vCPUs (AMD EPYC, Intel Xeon).", "a film's single points in VASP, in r²SCAN+rVV10, r²SCAN, PBEsol and the LDA, with Bader's charges by critic2, 2 runs (36 to 42 atoms): 399 to 479 s each on 16 vCPUs (AMD EPYC, Intel Xeon).", "a film's one-shot HSE06 single point in VASP, after one in r²SCAN+rVV10, 2 runs (36 to 42 atoms): 317 to 361 s each on 16 vCPUs (AMD EPYC, Intel Xeon).", "a film's HSE06 single point in VASP, after one in r²SCAN+rVV10, 2 runs (36 to 42 atoms): 1,347 to 2,490 s each on 32 vCPUs (Intel Xeon).", "a crystal's single points in VASP, in r²SCAN+rVV10, r²SCAN, PBEsol and the LDA, with Bader's charges by critic2 (12 atoms): 131 s on 8 vCPUs (Intel Xeon).", "a crystal's one-shot HSE06 single point in VASP, after one in r²SCAN+rVV10, 3 runs (12 atoms): 96 to 192 s each on 8 vCPUs (AMD EPYC).", "a crystal's HSE06 single point in VASP, after one in r²SCAN+rVV10 (12 atoms): 729 s on 16 vCPUs (AMD EPYC).", "a crystal's single points in VASP, in r²SCAN+rVV10, r²SCAN, PBEsol and the LDA, with Bader's charges by critic2, 2 runs (12 atoms): 176 to 228 s each on 16 vCPUs (AMD EPYC).", "a crystal's HSE06 single point in VASP, after one in r²SCAN+rVV10, 2 runs (12 atoms): 583 to 905 s each on 32 vCPUs (AMD EPYC).", "a crystal's r²SCAN+rVV10 relaxation in VASP, with steps from PET-MAD, 6 runs (12 atoms): 264 to 519 s each on 8 vCPUs (AMD EPYC).", "a molecule's r²SCAN+rVV10 relaxation in VASP, and its single points in the other functionals (3 atoms): 457 s on 16 vCPUs (AMD EPYC)."]}